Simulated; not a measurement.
{"formula": "Sr2PdCu4Ge3", "space_group": "P-4m2", "property": "electric field gradients and quadrupole couplings", "method": {"name": "r²SCAN", "program": "our DFT code", "known_error": "In our tests on 74 crystals, 83 quadrupole couplings of various elements lay typically 10% from the measured ones, and within 25% four times in five, though small ones can be far off."}, "notes": ["The gradients are for atoms at rest. Vzz is the tensor's principal value of largest size. A coupling is the size of eQVzz/h, for the isotope's tabulated quadrupole moment Q (Stone, IAEA, INDC(NDS)-0833, 2021). A site's number counts its element's sites in the structure's order.", "The gradient at Pd is what is left of large parts that cancel. In our repeats of gradients over 0.3 × 10²¹ V/m² that passed our other checks, our DFT code's and VASP's sizes differed by over a quarter at 3 of 36 sites of Pd and 12 of 55 of Pt."], "caution": "Some of these results are doubtful; see the notes after them.", "values": {"sites": {"Sr": {"Vzz_1e21_V_per_m2": 0.7, "asymmetry": 0.87, "isotope": "87Sr", "quadrupole_coupling_size_MHz": 5.15, "highest_NQR_line_MHz": 0.804}, "Pd": {"Vzz_1e21_V_per_m2": 5.42, "asymmetry": 0.0, "isotope": "105Pd", "quadrupole_coupling_size_MHz": 86.6, "highest_NQR_line_MHz": 26.0}, "Cu1": {"Vzz_1e21_V_per_m2": 0.48, "asymmetry": 0.0, "Vzz_axis": "along c", "isotope": "63Cu", "quadrupole_coupling_size_MHz": 2.56, "highest_NQR_line_MHz": 1.28}, "Cu2": {"Vzz_1e21_V_per_m2": 0.66, "asymmetry": 0.0, "Vzz_axis": "along c", "isotope": "63Cu", "quadrupole_coupling_size_MHz": 3.53, "highest_NQR_line_MHz": 1.76}, "Cu3": {"Vzz_1e21_V_per_m2": -1.42, "asymmetry": 0.41, "Vzz_axis": "along c (towards a neighbouring Ge)", "isotope": "63Cu", "quadrupole_coupling_size_MHz": 7.54, "highest_NQR_line_MHz": 3.87}, "Ge1": {"Vzz_1e21_V_per_m2": -5.1, "asymmetry": 0.0, "isotope": "73Ge", "quadrupole_coupling_size_MHz": 24.2, "highest_NQR_line_MHz": 4.03}, "Ge2": {"Vzz_1e21_V_per_m2": 1.73, "asymmetry": 0.17, "isotope": "73Ge", "quadrupole_coupling_size_MHz": 8.18, "highest_NQR_line_MHz": 1.36}}}, "structure": {"cell": {"a": 4.241, "c": 10.185}, "sites": [["Sr", "2g", 0, 0.5, 0.2504], ["Pd", "1a", 0, 0, 0], ["Cu", "1c", 0.5, 0.5, 0.5], ["Cu", "1d", 0, 0, 0.5], ["Cu", "2g", 0, 0.5, 0.866], ["Ge", "1b", 0.5, 0.5, 0], ["Ge", "2g", 0, 0.5, 0.6242]], "relaxed_in": "r²SCAN", "starting_structure": "a calculated one from the Alexandria database"}, "ground_state": {"method": "r²SCAN", "program": "our DFT code", "energy_above_hull_meV_per_atom": 88, "magnetic_order": "none"}, "notes_on_the_results": {"notes": ["At Cu3, a coarser mesh of k-points changes the gradient by 7%.", "By Löwdin's projections, Cu1's d orbitals hold 9.69 electrons, and dxy + dx²−y² − (dxz + dyz)/2 − dz² is 0.00, with z along the axis of Vzz; Cu2's d orbitals hold 9.69 electrons, and dxy + dx²−y² − (dxz + dyz)/2 − dz² is 0.00, with z along the axis of Vzz; Cu3's d orbitals hold 9.72 electrons, and dxy + dx²−y² − (dxz + dyz)/2 − dz² is +0.01, with z along the axis of Vzz. These counts move charge from anions to cations, so they compare only between sites with like neighbours, and to about 0.03 electron. A positive imbalance makes Vzz more positive, but uneven p orbitals, which aren't counted, often outweigh it.", "At Sr, Pd, Ge1 and Ge2, a coarser mesh of k-points may change the gradient by up to a quarter, or by 0.04 × 10²¹ V/m² where it is small.", "Where the asymmetry is near 1, Vzz's sign and axis say little."]}, "run_times": {"this_property": ["Our DFT code, r²SCAN single point with electric field gradients (10 atoms, 2,250 k-points): 36 s on 16 vCPUs (AMD EPYC).", "Our DFT code, r²SCAN single point with electric field gradients (10 atoms, 1,024 k-points): 61 s on 4 vCPUs (AMD EPYC).", "Our DFT code, r²SCAN single point (10 atoms, 486 k-points): 50 s on 4 vCPUs (AMD EPYC).", "Together these used 17 vCPU-minutes."]}}